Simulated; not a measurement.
{"formula": "C5H7Cl2NO2", "space_group": "P2_1/c", "property": "refractive index and optical absorption", "method": {"name": "r²SCAN+rVV10 by independent particles, moved to HSE06's gap, without excitons, local fields, phonons or spin–orbit coupling", "program": "dft", "known_error": "In our tests on three crystals of molecules or rare-gas atoms the refractive index was 6 to 9% too high, partly because their relaxed cells are denser than the measured ones."}, "notes": ["Local fields, which are strong in a molecule or a molecular ion, would lower the index most along its bonds, and can halve the birefringence, though they hardly changed a carbonate's.", "The onsets rest on HSE06's gap, which is too narrow in such crystals, and leave out excitons, which lower a real edge and so take back much of that error, or reverse it. In our two tests, that gap lay 0.3 and 0.4 eV above the measured edge of absorption.", "The remaining notes are on the crystal's structure and ground state.", "In a crystal of molecules, the gap in r²SCAN+rVV10 was typically 35 to 45% narrower than by G₀W₀ in our tests."], "values": {"refractive_index_at_long_wavelengths": 1.74, "electronic_permittivity": 3.04, "refractive_index_at_589_nm": 1.79, "refractive_index_at_589_nm_by_polarisation": {"along b": 1.67, "at 45° from c": 1.73, "at 30° from a": 1.95}, "birefringence_at_long_wavelengths": 0.237, "birefringence_at_589_nm": 0.275, "abbe_number": 22, "onset_of_direct_absorption_at_1_per_μm_eV": 4.16, "onset_above_band_gap_eV": 0.07, "onset_of_direct_absorption_at_10_per_μm_eV": 4.22, "direct_absorption_at_589_nm_per_μm": 0, "efficiency_of_an_ideal_solar_cell_0.5_μm_thick_by_direct_absorption_percent": 0.0}, "structure": {"cell": {"a": 7.29, "b": 7.685, "c": 13.623, "beta": 105.48}, "sites": [["C", "4e", -0.0002, 0.1268, 0.331], ["C", "4e", 0.1064, 0.7288, 0.9957], ["C", "4e", 0.1097, 0.238, 0.4014], ["C", "4e", 0.1677, 0.564, 0.1496], ["C", "4e", 0.2218, 0.6126, 0.0641], ["H", "4e", 0.0445, 0.0903, 0.2642], ["H", "4e", 0.1465, 0.1375, 0.041], ["H", "4e", 0.2569, 0.7352, 0.8957], ["H", "4e", 0.2569, 0.4746, 0.2033], ["H", "4e", 0.3513, 0.5642, 0.0494], ["H", "4e", 0.383, 0.5998, 0.8037], ["H", "4e", 0.4979, 0.7376, 0.3559], ["O", "4e", 0.1361, 0.7111, 0.4123], ["O", "4e", 0.4187, 0.6649, 0.8683], ["N", "4e", 0.0558, 0.2135, 0.9847], ["Cl", "4e", 0.321, 0.1786, 0.8913], ["Cl", "4e", 0.3315, 0.0335, 0.1653]], "relaxed_in": "r²SCAN+rVV10", "starting_structure": "a measured one from the Crystallography Open Database"}, "ground_state": {"method": "r²SCAN+rVV10", "program": "dft", "energy_above_hull_meV_per_atom": 184, "magnetic_order": "none"}, "notes_on_the_results": {"notes": ["Every transition is moved up by 0.81 eV, which makes the least direct gap 4.09 eV, as in HSE06. That is also its band gap.", "The transition across r²SCAN+rVV10's least direct gap, at Γ, is forbidden or nearly so: its Kane energy 2|p|²/m is under 0.01 eV. The first transition at that point whose mean Kane energy is 1 eV or more lies 0.53 eV higher.", "Some polarisation reaches 1 per μm at 4.14 eV, and at 4.71 eV all of them do, a spread of 0.57 eV. The first polarisation lies at 21° from a and the last at 39° from c, 88° apart.", "Up to 11 eV, the mean ε₂, smoothed by 0.1 eV, has peaks of 2.5 at 4.7 eV, 2.6 at 5.7 eV, 1.7 at 6.7 eV and 3.4 at 7.4 eV."]}, "run_times": {"this_property": ["HSE06 single point with band energies (68 atoms, 12 k-points, bands at 7 k-points): 41 s on 32 vCPUs (Intel Xeon).", "r²SCAN+rVV10 single point with independent-particle optics (68 atoms, 24 k-points, 288 bands, k·p interpolation between the k-points): 66 s on 16 vCPUs (AMD EPYC).", "r²SCAN+rVV10 single point with independent-particle optics (68 atoms, 24 k-points, 1 k-point for the optics, 97 empty bands): 43 s on 16 vCPUs (Intel Xeon).", "Together these used 51 vCPU-minutes."]}}